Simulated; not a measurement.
{"formula": "TiNb3N4", "space_group": "Pm-3m", "property": "optical response and colour of a metal", "method": {"name": "r²SCAN", "program": "dft", "known_error": "In our tests on 21 metals, its reflectance near 633 nm missed the measured one by 4 percentage points in the median, but by 19 to 28 in copper, TiN and AuAl₂, and in an earlier test by 38 in VN."}, "notes": ["The spectrum is that of independent particles, without local fields or spin–orbit coupling. The free electrons' damping isn't calculated, but taken as 0.1 eV. The transitions between bands are smeared by 0.1 eV, and their lifetimes, which would smooth peaks and dips, are left out.", "A reflectance is a flat surface's at normal incidence, and the colour is that of its mirror reflection in daylight. They and ε are means over polarisations. The film is free-standing and has that mean ε, and the sunlight is AM1.5G. The sphere is far smaller than the wavelength, and a value for a range is a mean over photon energy.", "The lowest plasmon is taken as the first energy at which ε₁ rises through zero with an ε₂ under 2, or under 5 if that zero is sharp. The strongest peak of energy loss can lie far higher. Over 8 eV ε₁ often grazes zero, so the plasmon can be many eV wide, and another zero could have counted. Its energy hasn't been tested against measurement."], "values": {"unscreened_plasma_energy_of_free_electrons_eV": 9.75, "lowest_plasmon_eV": 16.14, "interband_onset_eV": null, "reflectance_percent": {"450 nm": 80, "550 nm": 89, "633 nm": 90, "650 nm": 90}, "permittivity_at_633_nm": {"ε1": -22, "ε2": 5.7}, "interband_ε2": {"0.5 eV": 37, "0.75 eV": 18, "1 eV": 10, "1.25 eV": 7.2, "1.5 eV": 5.9, "2 eV": 4.0, "3 eV": 2.0, "5 eV": 5.4}, "plasmonic_quality_−ε1/ε2_at_633_nm": 3.9, "colour_CIELAB": {"L*": 96, "a*": -2, "b*": 7, "C*": 7}, "sunlight_absorbed_by_an_opaque_piece_percent": 11, "daylight_through_a_10_nm_film_percent": 42, "absorption_of_a_small_sphere_in_water_um2_per_um3": {"400 to 700 nm": 31, "700 to 1350 nm": 0.83}, "mean_interband_ε2_from_800_to_2500_nm": 14}, "structure": {"cell": {"a": 4.373}, "sites": [["Ti", "1a", 0, 0, 0], ["Nb", "3c", 0, 0.5, 0.5], ["N", "1b", 0.5, 0.5, 0.5], ["N", "3d", 0.5, 0, 0]], "relaxed_in": "r²SCAN", "starting_structure": "an ordered model of a disordered alloy, made by putting other elements into a structure from the Materials Project or the Crystallography Open Database and relaxing it with the learned potential PET-OMat"}, "ground_state": {"method": "r²SCAN", "program": "dft", "energy_above_hull_meV_per_atom": 178, "magnetic_order": "none"}, "notes_on_the_results": {"notes": ["The mean ε₁ first rises through zero at 3.53 eV, but with an ε₂ of 2.8 that is too damped to count as a plasmon. With such a loss a zero counts only if its width is under a fifth of its energy, and this one's width is 0.90 eV. The lowest zero that is sharp, or has little loss, is the plasmon at 16.14 eV.", "Up to 8 eV, the mean ε₂ of the transitions between bands has a local peak of 9.3 at 7.4 eV. It is already over 1 at 0.3 eV, the lowest energy that is looked at, so no onset is given. A clear window, in which it stays under 1 just above the plasmon, is looked for only where the plasmon lies under 5 eV.", "Between 0.5 and 5 eV, a small sphere of it in water absorbs with its most prominent peak at 3.13 eV, where its cross-section for each volume is 143 μm² per μm³ and ε is −3.4 + 2.3i. The sphere's plasmon needs ε₁ near −3.5 and a small ε₂."]}, "run_times": {"this_property": ["r²SCAN single point with independent-particle optics (8 atoms, 686 k-points, 49 empty bands): 4.3 min on 4 vCPUs (AMD EPYC)."]}}